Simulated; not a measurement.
{"material": "amorphous C₇₁Si₂₉ at 2.052 g/cm³", "family": "covalent amorphous films", "design": {"base": "C", "second": "Si", "second_percent": 29, "third": null, "third_percent": 0, "fourth": null, "fourth_percent": 0, "packing": 73}, "nominal_atomic_percent": {"C": 71.0, "Si": 29.0}, "method": "One cell of this glass, which learned potentials quenched from the melt and DFT then relaxed. One cell's values scatter about the glass's. Springs hindered gas molecules from forming while it was hot, and where there is Si they also hinder any O from bonding to C or H. The density is an input. So fast a quench leaves far more dangling bonds than a real film has, and the composition may really crystallise or unmix. VASP then calculated the cells in r²SCAN+rVV10 at one k-point, without spin. A cell counts as relaxed if no force is over 0.15 eV/Å. A learned potential proposes how the ions follow a strain or a field, and directions in which it slides are pinned. That can leave one cell's modulus a fifth too high. The moduli are Voigt's averages, an upper bound. Neighbours are counted within 0.4 Å of the sum of their covalent radii but not across four-membered rings, and their means are over the atoms other than hydrogen. The mean bond length averages each kind of bond's median, and leaves out bonds to hydrogen. The formation energy is from the elements' crystals and molecules, whose runs had their own cutoff and k-meshes, with no correction. The electrons' responses are plain r²SCAN's. The spectrum is of independent electrons on a finer mesh, with the empty bands raised by HSE06's shift. The index is at 633 nm, from ε∞ in a finite field, with that spectrum's dispersion. A defect's absorption can pull a cell's index below √ε∞.", "check_against_measurements": {"summary": "Against measurements on deposited films, at their measured densities, this method's mean error, and its root-mean-square error in a change, were: Young's modulus 15% high and 31% (9 cases, and 4 with no value); index 31% high and 76% (10 cases, and 7 with no value); dielectric constant κ 4% low and 23% (13 cases, and 1 with no value). Over amorphous materials of all sorts, they were 1% high and 2% for 50 bond lengths, and 1% high and 13% for 53 coordination numbers. The index did no better than predicting no change. No formation energy or thermal conductivity was compared.", "properties": {"Young's modulus": {"bar": "missed, with an error in a change of 31%, against a bar of 22% and 143% for predicting no change", "least_change_taken_as_resolved": "37%"}, "dielectric constant κ": {"bar": "missed, with an error in a change of 23%, against a bar of 15% and 40% for predicting no change", "least_change_taken_as_resolved": "27%"}, "mean bond length": {"bar": "missed, with an error in a change of 2.7% among films, against a bar of 2% and 22% for predicting no change", "least_change_taken_as_resolved": "4%"}, "mean coordination number": {"bar": "missed, with an error in a change of 13% (15% among films), against a bar of 10% and 69% for predicting no change", "least_change_taken_as_resolved": "17%"}}, "failed": {"refractive index": "an error in a change of 76%, against a bar of 3.5% and 18% for predicting no change"}}, "atoms_in_the_cell": {"C": 71, "Si": 29}, "density_g_per_cm3": 2.052, "youngs_modulus_gpa": 149.854, "mean_coordination": 3.3, "mean_bond_length_angstrom": 1.76, "formation_energy_ev_per_atom": 0.596, "pressure_gpa": -7.401, "bulk_modulus_gpa": 85.412, "shear_modulus_gpa": 62.047, "hse06_gap_between_levels_at_gamma_ev": 0.336, "failures": ["It gave no response to a field. Its gap in r²SCAN is under 0.25 eV, which is too narrow for a finite field."], "structure_from_the_learned_potential": {"cubic_cell_side_angstrom": 11.05, "positions_angstrom": {"C": [[3.294, 6.801, 6.598], [4.466, 2.138, 5.244], [7.392, 1.203, 9.239], [3.129, 6.483, 8.019], [7.132, 4.642, 3.728], [10.443, 6.026, 4.944], [4.342, 2.018, 3.844], [7.052, 4.835, 0.694], [4.845, 2.122, 1.526], [7.122, 4.155, 5.05], [3.222, 2.222, 6.133], [8.784, 1.073, 0.428], [5.736, 2.249, 6.001], [7.641, 5.629, 8.537], [3.394, 2.024, 1.642], [0.646, 1.851, 10.707], [2.693, 4.59, 5.329], [5.383, 1.743, 2.873], [6.074, 8.257, 4.344], [9.416, 2.146, 4.599], [3.251, 9.596, 4.977], [7.844, 3.312, 8.071], [8.475, 1.654, 10.154], [10.782, 7.915, 6.643], [10.86, 6.414, 10.88], [7.157, 5.036, 6.177], [6.969, 7.365, 7.006], [2.224, 4.055, 4.107], [1.202, 4.189, 1.985], [2.959, 0.939, 9.362], [6.598, 6.868, 4.555], [0.666, 2.935, 2.617], [10.271, 4.997, 4.246], [3.084, 6.016, 5.403], [6.852, 6.025, 3.465], [3.245, 3.955, 7.804], [7.51, 4.644, 7.533], [9.547, 6.456, 10.478], [6.997, 2.244, 8.178], [2.877, 6.064, 2.873], [7.442, 7.016, 8.305], [5.716, 2.093, 7.39], [7.031, 2.708, 5.313], [2.628, 10.701, 4.872], [11.045, 3.173, 10.46], [0.805, 9.77, 0.886], [6.894, 6.414, 5.929], [3.294, 6.619, 4.106], [2.74, 7.678, 10.446], [2.1, 4.83, 2.891], [7.471, 7.911, 0.73], [3.133, 7.707, 8.953], [3.035, 6.528, 0.28], [3.12, 2.169, 3.013], [7.676, 0.433, 5.031], [3.193, 5.168, 8.572], [1.824, 2.601, 3.665], [3.216, 6.889, 1.673], [2.039, 10.448, 0.687], [10.644, 7.038, 5.719], [6.54, 0.995, 2.876], [7.08, 0.055, 3.843], [10.854, 8.746, 7.599], [9.033, 9.597, 9.808], [8.048, 1.868, 5.022], [7.673, 9.114, 1.472], [10.686, 10.45, 1.225], [3.778, 8.179, 1.93], [5.728, 1.893, 0.357], [3.516, 8.922, 8.399], [2.973, 3.705, 6.44]], "Si": [[8.309, 5.044, 10.221], [5.828, 0.66, 10.059], [10.601, 1.228, 5.593], [0.835, 8.078, 10.817], [6.223, 8.881, 6.188], [0.746, 4.672, 0.203], [3.386, 9.223, 0.436], [8.036, 10.254, 6.336], [3.218, 4.905, 10.473], [3.796, 2.118, 8.001], [3.975, 10.369, 9.516], [8.564, 10.908, 8.502], [1.842, 1.336, 5.119], [10.92, 9.477, 9.205], [3.832, 8.631, 6.606], [7.879, 3.818, 2.184], [8.974, 10.217, 0.569], [4.125, 8.271, 3.746], [5.372, 3.799, 0.374], [6.86, 6.43, 1.585], [9.367, 3.121, 9.467], [8.286, 7.867, 9.945], [2.348, 1.237, 0.24], [7.051, 9.388, 3.177], [10.027, 3.446, 3.41], [10.65, 1.274, 1.107], [0.988, 0.64, 9.205], [7.35, 1.71, 1.38], [10.304, 1.337, 7.828]]}}, "structure_relaxed_by_dft": {"cubic_cell_side_angstrom": 11.05, "positions_angstrom": {"C": [[3.291, 6.774, 6.598], [4.448, 2.141, 5.234], [7.378, 1.259, 9.245], [3.117, 6.455, 8.042], [7.133, 4.659, 3.698], [10.494, 5.842, 5.144], [4.337, 2.024, 3.831], [7.099, 4.83, 0.657], [4.858, 2.174, 1.51], [7.088, 4.174, 5.025], [3.189, 2.204, 6.125], [8.824, 1.14, 0.392], [5.698, 2.272, 5.997], [7.64, 5.648, 8.504], [3.397, 2.029, 1.626], [0.693, 1.847, 10.651], [2.636, 4.56, 5.322], [5.389, 1.757, 2.865], [6.031, 8.29, 4.324], [9.385, 2.158, 4.597], [3.235, 9.561, 5.004], [7.806, 3.325, 8.024], [8.473, 1.704, 10.13], [10.858, 7.738, 6.841], [10.853, 6.422, 10.887], [7.136, 5.061, 6.144], [6.951, 7.402, 6.974], [2.151, 4.028, 4.107], [1.171, 4.162, 1.956], [2.975, 0.891, 9.355], [6.61, 6.895, 4.52], [0.633, 2.848, 2.54], [10.412, 4.881, 4.325], [3.049, 5.988, 5.406], [6.89, 6.053, 3.43], [3.193, 3.927, 7.798], [7.487, 4.658, 7.492], [9.534, 6.511, 10.473], [6.951, 2.263, 8.157], [2.827, 6.036, 2.879], [7.445, 7.039, 8.275], [5.673, 2.103, 7.4], [6.985, 2.74, 5.313], [2.592, 10.659, 4.904], [11.04, 3.132, 10.471], [0.817, 9.845, 0.943], [6.892, 6.443, 5.894], [3.268, 6.59, 4.11], [2.739, 7.671, 10.446], [2.03, 4.813, 2.888], [7.466, 7.951, 0.683], [3.138, 7.673, 8.968], [3.005, 6.531, 0.294], [3.118, 2.156, 2.994], [7.683, 0.462, 4.992], [3.139, 5.146, 8.586], [1.813, 2.552, 3.638], [3.172, 6.872, 1.689], [2.073, 10.455, 0.743], [10.675, 6.799, 5.978], [6.541, 1.011, 2.843], [7.092, 0.083, 3.818], [11.046, 8.64, 7.703], [9.06, 9.643, 9.778], [8.003, 1.895, 5.02], [7.651, 9.187, 1.427], [10.693, 10.533, 1.252], [3.757, 8.16, 1.95], [5.743, 1.891, 0.334], [3.551, 8.881, 8.398], [2.927, 3.683, 6.438]], "Si": [[8.333, 5.058, 10.184], [5.851, 0.611, 10.068], [10.567, 1.216, 5.599], [0.829, 8.082, 10.85], [6.215, 8.934, 6.185], [0.72, 4.678, 0.195], [3.413, 9.214, 0.457], [8.143, 10.235, 6.27], [3.166, 4.887, 10.494], [3.761, 2.1, 7.984], [3.999, 10.32, 9.517], [8.588, 10.945, 8.457], [1.806, 1.299, 5.127], [10.942, 9.502, 9.253], [3.874, 8.587, 6.614], [7.9, 3.824, 2.17], [8.982, 10.277, 0.545], [4.122, 8.233, 3.759], [5.396, 3.801, 0.379], [6.924, 6.463, 1.546], [9.392, 3.145, 9.369], [8.29, 7.906, 9.924], [2.373, 1.23, 0.223], [7.038, 9.416, 3.142], [10.028, 3.427, 3.393], [10.71, 1.382, 1.145], [0.989, 0.608, 9.184], [7.354, 1.737, 1.354], [10.33, 1.413, 7.845]]}}, "run_times": ["melt and quenches on learned NEPs in LAMMPS, and an anneal on PET-MAD-S 1.6, 6 runs (100 atoms): 2,473 to 3,717 s each on 4 vCPUs (AMD EPYC, Intel Xeon).", "r²SCAN+rVV10 relaxation in VASP, 5 runs (100 atoms): 272 to 981 s each on 16 vCPUs (AMD EPYC, Intel Xeon).", "r²SCAN response to a field in VASP, with no result, 3 runs: 43 to 57 s each on 16 vCPUs (Intel Xeon).", "r²SCAN+rVV10 elastic constants in VASP, 5 runs (100 atoms): 595 to 997 s each on 16 vCPUs (AMD EPYC, Intel Xeon).", "HSE06 levels in VASP, 4 runs (100 atoms): 78 to 185 s each on 16 vCPUs (AMD EPYC, Intel Xeon).", "r²SCAN optical spectrum in VASP, 4 runs (100 atoms): 283 to 517 s each on 16 vCPUs (AMD EPYC, Intel Xeon).", "r²SCAN response to a field in VASP (100 atoms): 1,815 s on 16 vCPUs (AMD EPYC).", "a step, with no result: 6,878 s on 16 vCPUs (AMD EPYC).", "r²SCAN+rVV10 force constants in VASP (100 atoms): 624 s on 16 vCPUs (AMD EPYC)."]}